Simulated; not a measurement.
{"formula": "La2AlSiBr2", "space_group": "P3m1", "property": "relaxed structure and formation energy", "method": {"name": "r²SCAN+rVV10", "program": "dft", "known_error": "On layered crystals in our tests, it missed measured formation enthalpies by 0.08 eV per atom and volumes by 1.9% on average. Its competing phases and elements may have used any of our builds. Put on one zero, their energies agreed within 0.13 meV per atom in nine of ten, but about one magnetic run in fifty ended in another state."}, "notes": ["The hull is built from a list of measured and predicted phases of these elements, in the same method. Most of those were relaxed by a learned potential and then loosely by DFT, which in a few left the potential's cell as it was.", "The states at the Fermi level are averaged over about 0.1 eV.", "A label such as La1 counts that element's sites, in the structure's order.", "Our list of phases has no other structure of this formula, so none was compared."], "structure": {"cell": {"a": 4.205, "c": 11.192}, "sites": [["La", "1a", 0, 0, 0], ["La", "1a", 0, 0, 0.3906], ["Al", "1b", "1/3", "2/3", 0.1813], ["Si", "1c", "2/3", "1/3", 0.2106], ["Br", "1b", "1/3", "2/3", 0.5598], ["Br", "1c", "2/3", "1/3", 0.8305]], "relaxed_in": "r²SCAN+rVV10", "before_relaxation": {"source": "a calculated one from the Open Quantum Materials Database", "space_group": "P3m1", "cell": {"a": 4.226, "c": 11.833}, "sites": [["La", "1a", 0, 0, 0], ["La", "1a", 0, 0, 0.3681], ["Al", "1b", "1/3", "2/3", 0.1702], ["Si", "1c", "2/3", "1/3", 0.1995], ["Br", "1b", "1/3", "2/3", 0.5283], ["Br", "1c", "2/3", "1/3", 0.8391]]}}, "values": {"formation_energy_eV_per_atom": -1.454, "energy_above_hull_meV_per_atom": 0, "cohesive_energy_eV_per_atom": 4.78, "band_gap_eV": 0.0, "states_at_fermi_level_per_eV_per_atom": 0.23, "unenhanced_sommerfeld_coefficient_mJ_per_K2_per_mol_of_atoms": 0.55, "density_g_per_cm3": 4.77, "volume_Å3_per_atom": 28.56, "magnetic_order": "none", "dimensions_of_bonding": 2, "is_polar": true, "nearest_neighbours_Å": {"Al–Si": 2.45, "La–Br": 3.08}, "neighbours": {"La1": "3 Br at 3.08 Å, 3 Al at 3.16 Å and 3 Si at 3.38 Å", "La2": "3 Br at 3.08 Å, 3 Si at 3.15 Å and 3 Al at 3.37 Å", "Al": "3 Si at 2.45 Å and 6 La (3 at 3.16 and 3 at 3.37 Å)", "Si": "3 Al at 2.45 Å and 6 La (3 at 3.15 and 3 at 3.38 Å)", "Br1": "3 La at 3.08 Å [BrLa₃ trigonal pyramid]", "Br2": "3 La at 3.08 Å [BrLa₃ trigonal pyramid]"}, "lowest_mixture_of_other_formulas": [{"formula": "LaAlSi", "space_group": "I4_1md", "share_of_atoms": 0.389, "formation_energy_eV_per_atom": -0.753, "structure_is_from": "the Materials Project"}, {"formula": "LaBr3", "space_group": "P6_3/m", "share_of_atoms": 0.296, "formation_energy_eV_per_atom": -2.301, "structure_is_from": "the Materials Project"}, {"formula": "La3SiBr3", "space_group": "I4_132", "share_of_atoms": 0.259, "formation_energy_eV_per_atom": -1.713, "structure_is_from": "the Materials Project"}, {"formula": "LaAl2", "space_group": "Fd-3m", "share_of_atoms": 0.056, "formation_energy_eV_per_atom": -0.546, "structure_is_from": "the Materials Project"}], "energy_above_that_mixture_meV_per_atom": -5}, "notes_on_the_results": {"notes": ["DFT reaches this structure both by itself and after a learned potential has taken the relaxation's first steps. No distortion of lower symmetry was looked for, except any that an order of spins or orbitals brings, so the crystal may be unstable against one.", "Through its 3 Br, each La shares corners with 6 La (La–Br–La 86°). That count leaves out Al and Si.", "The strongest bonds, judged by their lengths, form layers, and the shortest contact between those is Br–Br at 3.88 Å.", "The formation energy is relative to double hcp La, fcc Al, diamond Si and solid Br₂.", "No lower state came from starting with parallel spins."]}, "run_times": {"relaxation_and_ground_state": ["The learned potential PET-MAD, first guess at the structure, which DFT may not use (6 atoms): 17 s on 4 vCPUs (Intel Xeon).", "r²SCAN+rVV10 single point, 5 runs (6 atoms): from 6 s (243 k-points, light settings) to 26 s (243 k-points, spin-polarised, light settings) on 4 vCPUs (Intel Xeon), summing to 89 s.", "r²SCAN+rVV10 relaxation, 2 runs (6 atoms): 7 s (576 k-points, 4 steps) and 9 s (243 k-points, 7 steps) on 16 vCPUs (Intel Xeon).", "r²SCAN+rVV10 relaxation, 2 runs (6 atoms, 144 k-points, 5 steps): 15 to 34 s each on 4 vCPUs (Intel Xeon).", "r²SCAN+rVV10 single point with band energies (6 atoms, 400 k-points, bands at 166 k-points): 15 s on 16 vCPUs (Intel Xeon).", "Together these used 19 vCPU-minutes."]}}